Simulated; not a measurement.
{"formula": "MgCuIn2", "space_group": "Cmcm", "property": "orbital make-up of the electronic states", "method": {"name": "r²SCAN, with Löwdin's projections of the states", "program": "our DFT code", "known_error": "In our tests on 61 crystals, our DFT code and VASP agreed within 0.05 eV on a centre and 1 point on a share nine times in ten, but another choice of orbitals often changes a share by 10 to 60% of itself, and typically moves a centre by 0.1 eV, or by 0.3 for an early metal's d and 0.7 for a metal's p."}, "notes": ["Our DFT code projects the states on free atoms' orbitals, made orthogonal by Löwdin's method, and our own script averages over energy, so counts and shares are approximate.", "A shell's centre is the mean energy of the middle 80% of its filled states, over all its element's atoms, and its marks are the means around their 10% and 90% points. Its count includes its share of the bonds, so a formally empty shell has one too.", "Energies are from the Fermi level, and states are counted down to −12 eV, or −17 for In 5s and In 5p. A shell may have gaps between its marks, so its centre is a mean and needn't be a level. Weight in a distant band can pull a mark far out, and the centre too.", "Densities of states are of both spins, and are converged to about 5%, except beside narrow peaks and in dips. Those at the Fermi level are averaged over about 0.1 eV, so beside a steep edge they take in its tail.", "The rest of the states lies in shells that aren't named, such as most elements' outer s, or in no orbital, as between the atoms. Most metals' empty p shells aren't projected on, so their neighbours' counts and shares take in part of that weight.", "These states are calculated without spin–orbit coupling, which would split In 5p."], "structure": {"cell": {"a": 4.245, "b": 9.926, "c": 7.631}, "sites": [["Mg", "4c", 0, 0.0647, 0.25], ["Cu", "4c", 0, 0.7825, 0.25], ["In", "8f", 0, 0.3582, 0.0507]], "relaxed_in": "r²SCAN", "starting_structure": "a calculated one from the Alexandria database"}, "values": {"filled_shells": {"Cu 3d": {"electrons_per_atom": 9.7, "centre_eV": -3.59, "lower_mark_eV": -4.2, "upper_mark_eV": -2.9}, "In 5s": {"electrons_per_atom": 1.2, "centre_eV": -5.94, "lower_mark_eV": -9.1, "upper_mark_eV": -1.6}, "In 5p": {"electrons_per_atom": 2.6, "centre_eV": -3.42, "lower_mark_eV": -7.4, "upper_mark_eV": -0.8}}, "states_at_the_fermi_level_per_eV_per_atom": 0.26, "mean_states_per_eV_per_atom_in_ranges_from_the_fermi_level": {"−1.5 to 0 eV": 0.34, "−0.3 to 0 eV": 0.28, "0 to 0.3 eV": 0.24, "0 to 1.5 eV": 0.31}, "shares_at_the_fermi_level_percent": {"In 5p": 56, "In 5s": 13, "Cu 3d": 4, "the rest": 26}, "states_at_the_fermi_level_per_eV_per_atom_of_its_element": {"Cu 3d": 0.046, "In 5s": 0.07, "In 5p": 0.29}}, "ground_state": {"method": "r²SCAN", "program": "our DFT code", "energy_above_hull_meV_per_atom": 20, "magnetic_order": "none"}, "notes_on_the_results": {"notes": ["Within 1.5 eV of the Fermi level the density of states, per eV and atom and averaged over about 0.1 eV, is highest (0.47) at −1.30 eV. Within 1.5 eV of the Fermi level it is lowest (0.23) at +0.25 eV.", "The remaining notes are on the crystal's structure and ground state.", "The crystal's relaxation began in space group P2_1/m with 8 atoms in the primitive cell, and ended within 0.03 Å of the higher symmetry of space group Cmcm."]}, "run_times": {"this_property": ["Our DFT code, r²SCAN single point with density of states (8 atoms, 315 k-points, 1,989-point k-mesh for the density of states): 27 s on 16 vCPUs (AMD EPYC)."]}}